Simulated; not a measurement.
{"formula": "La12ScAl3", "space_group": "P4/mmm", "property": "relaxed structure and formation energy", "method": {"name": "r²SCAN", "program": "dft", "known_error": "On alloys and other crystals with few anions or none in our tests, it missed measured formation enthalpies by 0.05 eV per atom and volumes by 1.5% on average. Its competing phases and elements may have used any of our builds. Put on one zero, their energies agreed within 0.13 meV per atom in nine of ten, but about one magnetic run in fifty ended in another state."}, "notes": ["A learned potential took the relaxation's first steps, and DFT finished it. No distortion of lower symmetry was looked for, except any that an order of spins or orbitals brings, so the crystal may be unstable against one.", "The hull is built from a list of measured and predicted phases of these elements, in the same method. Most of those were relaxed by a learned potential and then loosely by DFT, which in a few left the potential's cell as it was.", "In our tests the cohesive energies of 22 transition metals missed by 0.4 eV per atom on average, and a compound carries its elements' errors in proportion.", "The states at the Fermi level are averaged over about 0.1 eV.", "A label such as La1 counts that element's sites, in the structure's order.", "The formation energy is relative to double hcp La, hcp Sc (ferromagnetic in r²SCAN, unlike the real metal; the moments lower that metal by about 40 meV per Sc atom) and fcc Al.", "Our list of phases has no other structure of this formula, so none was compared."], "structure": {"cell": {"a": 5.018, "c": 20.173}, "sites": [["La", "1a", 0, 0, 0], ["La", "1b", 0, 0, 0.5], ["La", "2g", 0, 0, 0.2531], ["La", "4i", 0, 0.5, 0.1298], ["La", "4i", 0, 0.5, 0.3765], ["Sc", "1c", 0.5, 0.5, 0], ["Al", "1d", 0.5, 0.5, 0.5], ["Al", "2h", 0.5, 0.5, 0.2542]], "relaxed_in": "r²SCAN", "before_relaxation": {"source": "a calculated one from the Alexandria database", "space_group": "P4/mmm", "cell": {"a": 5.001, "c": 20.122}, "sites": [["La", "1a", 0, 0, 0], ["La", "1b", 0, 0, 0.5], ["La", "2g", 0, 0, 0.2543], ["La", "4i", 0, 0.5, 0.1305], ["La", "4i", 0, 0.5, 0.3768], ["Sc", "1c", 0.5, 0.5, 0], ["Al", "1d", 0.5, 0.5, 0.5], ["Al", "2h", 0.5, 0.5, 0.2543]]}}, "values": {"formation_energy_eV_per_atom": -0.142, "energy_above_hull_meV_per_atom": 55, "cohesive_energy_eV_per_atom": 4.02, "band_gap_eV": 0.0, "states_at_fermi_level_per_eV_per_atom": 1.28, "unenhanced_sommerfeld_coefficient_mJ_per_K2_per_mol_of_atoms": 3.02, "density_g_per_cm3": 5.86, "volume_Å3_per_atom": 31.74, "magnetic_order": "none", "dimensions_of_bonding": 3, "is_polar": false, "nearest_neighbours_Å": {"La–Al": 3.52, "La–La": 3.53, "La–Sc": 3.55}, "neighbours": {"La1": "4 Sc at 3.55 Å and 8 La at 3.63 Å [cuboctahedron]", "La2, La3 and La5": "8 La at 3.53 to 3.55 Å and 4 Al at 3.52 to 3.55 Å [cuboctahedron]", "La4": "8 La (2 at 3.53, 4 at 3.55 and 2 at 3.63 Å), 2 Al at 3.55 Å and 2 Sc at 3.63 Å [cuboctahedron]", "Sc": "12 La (4 at 3.55 and 8 at 3.63 Å) [cuboctahedron]", "Al1 and Al2": "12 La at 3.52 to 3.55 Å [cuboctahedron]"}, "energy_above_that_mixture_meV_per_atom": 55}, "notes_on_the_results": {"notes": ["No lower state came from starting with parallel or opposed spins. The first, coarse run had moments, which died in the relaxation."]}, "run_times": {"relaxation_and_ground_state": ["The learned potential PET-MAD, first guess at the structure, which DFT may not use (16 atoms): 13 s on 4 vCPUs (Intel Xeon).", "r²SCAN single point, 18 runs (16 atoms): from 12 s (64 k-points, light settings) to 1.8 min (64 k-points, spin-polarised, light settings) on 4 vCPUs (AMD EPYC), summing to 15 min.", "r²SCAN single point, 4 runs: from 20 s (16 atoms, 64 k-points, spin-polarised, light settings) to 79 s (32 atoms, 50 k-points, spin-polarised, light settings) on 16 vCPUs, summing to 3.0 min.", "r²SCAN relaxation, 2 runs (16 atoms, 72 k-points, spin-polarised, 6 steps): 43 to 46 s each on 16 vCPUs (AMD EPYC).", "r²SCAN single point with band energies (16 atoms, 98 k-points, bands at 57 k-points): 20 s on 16 vCPUs (AMD EPYC).", "Together these used 2.3 vCPU-hours."]}}